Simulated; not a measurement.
{"formula": "MgMnGeO4", "space_group": "Pnma", "property": "band gap", "method": {"name": "HSE06, without phonons or spin–orbit coupling", "program": "dft", "known_error": "In our tests on eight chalcogenides of divalent manganese, HSE06 missed the measured gap by 0.3 eV on average, and was about 1 eV too narrow in the one oxide."}, "notes": ["Excitations within a partly filled d shell can absorb light far below this gap.", "Coordinates of k are in the reciprocal axes of the conventional cell.", "The remaining notes are on the crystal's structure and ground state.", "r²SCAN+U can choose the wrong magnetic order, or give one to a crystal that really has none."], "values": {"band_gap_eV": 3.39, "gap_type": "indirect", "valence_top_at": "zone-boundary point k = (0, 0, 0.5)", "conduction_bottom_at": "Γ", "least_direct_gap_eV": 3.43, "least_direct_gap_at": "Γ", "sizes_of_the_largest_moments_within_atomic_spheres_μB": {"Mn": 4.25}}, "structure": {"cell": {"a": 10.64, "b": 6.178, "c": 4.954}, "sites": [["Mg", "4a", 0, 0, 0], ["Mn", "4c", 0.2223, 0.25, 0.5103], ["Ge", "4c", 0.4102, 0.25, 0.0692], ["O", "4c", 0.058, 0.25, 0.2585], ["O", "4c", 0.4145, 0.25, 0.7194], ["O", "8d", 0.158, 0.5249, 0.7335]], "relaxed_in": "r²SCAN+U (U = 1.7 eV on Mn)", "starting_structure": "a calculated one from the Materials Project"}, "ground_state": {"method": "r²SCAN+U", "program": "dft", "energy_above_hull_meV_per_atom": 4, "band_gap_eV": 2.4, "magnetic_order": "antiferromagnetic"}, "run_times": {"this_property": ["HSE06 single point with band energies (28 atoms, 30 k-points, bands at 7 k-points, spin-polarised): 2.9 min on 16 vCPUs (Intel Xeon)."]}}